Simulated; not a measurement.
{"formula": "Cr4ZnGeN2", "space_group": "P-6m2", "property": "altermagnetism and spin splitting", "method": {"name": "r²SCAN", "program": "dft", "known_error": "Its classing of a given order agreed with a second analysis for all 137 antiferromagnets in our tests, so it is as sure as the calculated order and structure."}, "notes": ["The remaining notes are on the crystal's structure and ground state.", "r²SCAN can give a metal moments that are too large, or that the real one lacks, and can choose the wrong order."], "caution": "The crystal's structure or ground state is in some doubt; see the notes after the results.", "values": {"is_altermagnet": false, "largest_spin_moment_within_a_sphere_μB": 2.27, "best_other_order_less_best_altermagnet_meV_per_magnetic_atom": -122}, "structure": {"cell": {"a": 2.901, "c": 12.865}, "sites": [["Cr", "2g", 0, 0, 0.3465], ["Cr", "2h", "1/3", "2/3", 0.1671], ["Zn", "1a", 0, 0, 0], ["Ge", "1d", "1/3", "2/3", 0.5], ["N", "2i", "2/3", "1/3", 0.255]], "relaxed_in": "r²SCAN", "starting_structure": "a calculated one from the Open Quantum Materials Database"}, "ground_state": {"method": "r²SCAN", "program": "dft", "energy_above_hull_meV_per_atom": 102, "magnetic_order": "antiferromagnetic"}, "notes_on_the_results": {"notes": ["In the calculated order, spins are opposed in 1/3 of the Cr1–Cr2 pairs at 2.85 Å and in 2/3 of the Cr1–Cr1 pairs at 2.90 Å. An element's sites are numbered as they come in the structure. The real crystal's pattern can be another.", "It isn't an altermagnet, since a translation takes one spin's atoms to the other's, which makes the two spins' bands the same at every k-point. Of the orders that were searched, the best altermagnet lies 122 meV per Cr higher. That compares the best order of each sort on the structure and k-points of the search's rougher runs, and so leaves out what each gains by relaxing.", "The remaining notes are on the crystal's structure and ground state.", "In its magnetic order, a distortion strains the crystal by up to 2.3% and shifts atoms by up to 0.10 Å, which is averaged out in the structure that is given."]}}